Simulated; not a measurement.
{"formula": "Ge", "space_group": "Fd-3m", "property": "the elastic constants, and the bulk, shear and Young's moduli", "method": {"name": "small strains, starting from the crystal as relaxed in optB86b-vdW", "program": "VASP 6.6.1", "run_in": "optB86b-vdW", "as_run": ["VASP strained the relaxed crystal, in optB86b-vdW."], "in_general": "The cell is strained slightly along each independent direction, its atoms are relaxed, and the elastic constants are read from the stresses, in the ground state's own method and magnetic order. The moduli are Hill's means for a dense polycrystal at 0 K. They say how a perfect crystal gives at first, and nothing of when it yields or breaks. Our DFT code, VASP or ABINIT gives the forces and stresses, and our own scripts fit the constants to them. Outside our DFT code they also relax the atoms, and they correct VASP's stress for its cutoff."}, "notes": ["VASP strained the relaxed crystal, in optB86b-vdW."], "values": {"bulk_modulus_in_GPa": 63, "shear_modulus_in_GPa": 47, "Young's_modulus_in_GPa": 113}, "structure": {"origin_choice": 2, "cell": {"a": 5.713}, "sites": [["Ge", "8a", 0.125, 0.125, 0.125]], "relaxed_in": "optB86b-vdW", "starting_structure": "a measured one from the Crystallography Open Database"}, "notes_on_the_results": {"notes": ["Elastic constants in GPa (atoms relaxed under strains of about 2%): C₁₁ = 109, C₁₂ = 40.2, C₄₄ = 57.8.", "A polycrystal, by Hill's mean: bulk modulus 63.0 GPa, shear modulus 46.8 GPa, Young's modulus 113 GPa, Poisson's ratio 0.20."]}, "run_times": {"this_calculation": ["The learned potential PET-OMat, finite-difference Hessian to precondition DFT's relaxation, 2 runs (2 atoms): 8 to 9 s each on 4 vCPUs (AMD EPYC).", "VASP, optB86b-vdW relaxation in a fixed cell for the elastic constants, 2 runs (2 atoms, 20×20×20 k-mesh, 3 steps): 2.8 to 4.5 min each on 16 vCPUs (AMD EPYC).", "Together these used 2.0 vCPU-hours."]}}